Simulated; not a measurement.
{"formula": "ZnO", "space_group": "P6_3mc", "property": "thermal expansion", "method": {"name": "the quasi-harmonic approximation to first order (Grüneisen's relation), by finite displacements in r²SCAN", "program": "The DFT code for the forces and stresses, with our own scripts for the phonons and their sums", "known_error": "In our test of r²SCAN on 31 insulators without moments, mostly simple and all bonded in three dimensions, the mean coefficient near 300 K was typically 9% from the measured one, and nine in ten were within 20%, while the seven whose axes were compared, all uniaxial, were typically 1 × 10⁻⁶/K off along an axis and 4 at worst, which a crystal that expands more may exceed."}, "notes": ["The phonons are frozen waves at 4 special wavevectors, in supercells of up to 16 atoms, with the crystal pulled and pushed by up to 0.8%.", "The modes and the stiffness are kept as at 0 K, so above 300 K a real crystal's coefficient usually rises further than these do.", "The full quasi-harmonic approximation, which lets the crystal soften as it swells, tends to overshoot in insulators. Here it takes each frequency as a straight line in the strain, which raised its value by 1 to 8% in our test on seven cubic crystals.", "Left out are defects, melting and other changes of phase, and any anharmonicity beyond the modes' shift with strain.", "A mean coefficient is over the directions, and at one temperature unless a range is named. The bulk moduli are Reuss's bound. Those at 0 and 300 K are the static lattice's at those temperatures' volumes, so they have only the softening that comes from swelling. The modes are grouped by frequency, and their Grüneisen parameters are weighted by heat capacity. Those, the thermal pressures and any compliances are at the volume of 0 K with zero-point motion, and the mean coefficient is the thermal pressure over three times the modulus there.", "The remaining notes are on the crystal's structure and ground state.", "The gap of an oxide of Zn, Cd, In or tetravalent Sn in r²SCAN is often half the real one."], "caution": "Some of these results are doubtful; see the notes after them.", "values": {"mean_linear_expansion_at_300_K_1e-6_per_K": 3.8, "expansion_by_axis_at_300_K_1e-6_per_K": {"a": 4.2, "b": 4.2, "c": 3.1}, "thermal_pressure_by_axis_at_300_K_MPa_per_K": {"a": 1.7, "b": 1.7, "c": 1.6}, "compliances_at_0_K_per_TPa": {"S11 + S12": 4.52, "S13": -2.27, "S33": 6.9}, "mean_linear_expansion_by_temperature_1e-6_per_K": {"100 K": null, "200 K": 2.1, "300 K": 3.8, "400 K": 4.7, "500 K": 5.2, "700 K": 5.6, "1000 K": 5.9, "1300 K": 6.0}, "mean_linear_expansion_from_300_to_1000_K_1e-6_per_K": 5.4, "fully_quasi_harmonic_expansion_at_300_K_1e-6_per_K": 3.9, "mean_gruneisen_parameter_at_300_K": 0.6, "mean_frequency_by_half_of_the_modes_cm-1": {"lower": 153, "upper": 477}, "gruneisen_parameter_by_half_of_the_modes": {"lower": -0.2, "upper": 1.7}, "part_of_mean_expansion_by_half_of_the_modes_1e-6_per_K": {"lower": -0.6, "upper": 4.4}, "thermal_pressure_at_300_K_MPa_per_K": 1.7, "zero_point_swelling_percent_of_volume": 0.7, "volume_at_300_K_Å3_per_atom": 11.9, "density_at_300_K_g_per_cm3": 5.68, "static_bulk_modulus_GPa": 150, "bulk_modulus_at_0_K_GPa": 146, "bulk_modulus_at_300_K_GPa": 146, "heat_capacity_at_constant_pressure_at_300_K_J_per_K_mol_atoms": 20.1, "specific_heat_at_300_K_J_per_g_K": 0.494}, "measured": ["The measured bulk modulus is 143 GPa, from the elastic constants, on a single crystal (quoted by Toher et al., arXiv:1611.05714, 2016).", "The measured heat capacity is 20.21 J/(K·mol of atoms), at 298 K (assessed by Robie and Hemingway, U.S. Geological Survey Bulletin 2131, 1995).", "The measured linear thermal expansion is 2.49 × 10⁻⁶/K, along c, at 300 K (quoted by Adachi, Properties of Semiconductor Alloys, 2009).", "The measured linear thermal expansion is 4.31 × 10⁻⁶/K, in the basal plane, at 300 K (quoted by Adachi, Properties of Semiconductor Alloys, 2009).", "Measured: Grüneisen parameter 0.81.", "Measured: Grüneisen parameter 0.814 (zincite, 298 K).", "Measured: bulk modulus 139 GPa (wurtzite, low-temperature limit).", "Measured: bulk modulus 142.4 GPa (wurtzite).", "Measured: density 5.66 g/cm³ (300 K).", "Measured: density 5.61 g/cm³ (theoretical density).", "Measured: density 5.68 g/cm³ (zincite, from specific gravity).", "Measured: heat capacity 40.2 J/(mol K) (hexagonal, single crystal).", "Measured: heat capacity 40.2 J/(mol K) (wurtzite, 298 K).", "Measured: heat capacity 20.12 J/(K·mol of atoms) (zincite, 298 K).", "Measured: linear thermal expansion coefficient 4 10⁻⁶/K (average coefficient).", "Measured: linear thermal expansion coefficient 4.75 10⁻⁶/K (in the basal plane, 300 K).", "Measured: linear thermal expansion coefficient 2.8 10⁻⁶/K (wurtzite, along c, 293 K).", "Measured: linear thermal expansion coefficient 6.77 10⁻⁶/K (wurtzite).", "Measured: linear thermal expansion coefficient 6.5 10⁻⁶/K (wurtzite, in the basal plane).", "Measured: linear thermal expansion coefficient 5 10⁻⁶/K (along c, 300 to 673 K).", "Measured: linear thermal expansion coefficient 5.9 10⁻⁶/K (hexagonal, 298 to 773 K).", "Measured: linear thermal expansion coefficient 5 10⁻⁶/K (zincite, single crystal, along c).", "Measured: volume 11.90 Å³/atom (293 K, diffraction)."], "structure": {"cell": {"a": 3.236, "c": 5.21}, "sites": [["Zn", "2b", "1/3", "2/3", 0], ["O", "2b", "1/3", "2/3", 0.3798]], "relaxed_in": "r²SCAN", "starting_structure": "a measured one from the Crystallography Open Database"}, "ground_state": {"method": "r²SCAN", "program": "dft", "energy_above_hull_meV_per_atom": 0, "magnetic_order": "none"}, "notes_on_the_results": {"notes": ["As a check, a set that samples the zone more coarsely (4 special wavevectors, in supercells of up to 16 atoms) gives a mean coefficient of 4.2 × 10⁻⁶/K and a mean Grüneisen parameter of 0.66. Along an axis the two sets' coefficients differ by up to 0.5 × 10⁻⁶/K. Both sets were chosen by the learned potentials PET-OMAD and PET-MAD, which give 4.3 and 4.0 × 10⁻⁶/K for the mean coefficient, on structures that the potentials relaxed and DFT didn't.", "At 100 K these wavevectors give a mean coefficient of −0.6 × 10⁻⁶/K, which may be far off and isn't counted as a result, since they stand poorly for the lowest modes.", "In the coarser set of wavevectors, the Grüneisen parameters of the groups of modes differ by up to 0.11, and their mean frequencies by up to 1%.", "Modes with a negative Grüneisen parameter, which stiffen as the crystal swells, take 2.0 × 10⁻⁶/K from the mean coefficient, which is 34% of what the rest adds. In the coarser set that share is 27%. They lie at 95 cm⁻¹ on average, with 87% of their kinetic energy on Zn.", "In DFT the crystal passes our test of stability at the wavevectors that give these numbers, near the volume that zero-point motion gives it. It is stable throughout the zone in the learned potentials PET-OMAD, PET-MAD and PET-OMat, on structures that the potentials relaxed and DFT didn't.", "A separate calculation of its harmonic spectrum, by frozen waves, found no imaginary mode at its own wavevectors."]}, "run_times": {"this_property": ["The learned potential PET-OMAD, relaxation, and quasi-harmonic phonons in supercells (4-atom unit cell): 55 s on 4 vCPUs (AMD EPYC).", "The learned potential PET-MAD, relaxation, and quasi-harmonic phonons in supercells (4-atom unit cell): 71 s on 4 vCPUs (AMD EPYC).", "The learned potential PET-OMat, relaxation, and quasi-harmonic phonons in supercells (4-atom unit cell): 53 s on 4 vCPUs (Intel Xeon).", "r²SCAN single point, 12 runs (4 atoms, 600 k-points): 5 to 11 s each on 4 vCPUs (Intel Xeon), summing to 81 s.", "r²SCAN single point, 136 runs (16 atoms): from 7 s (108 k-points) to 50 s (144 k-points, 525 eV cutoff) on 16 vCPUs, summing to 48 min.", "Together these used 13 vCPU-hours."]}}